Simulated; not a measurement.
{"formula": "Sn3Te2Se", "space_group": "C2/c", "property": "orbital make-up of the electronic states", "method": {"name": "r²SCAN+rVV10, with Löwdin's projections of the states", "program": "our DFT code", "known_error": "In our tests on 61 crystals, our DFT code and VASP agreed within 0.05 eV on a centre and 1 point on a share nine times in ten, but another choice of orbitals often changes a share by 10 to 60% of itself, and typically moves a centre by 0.1 eV, or by 0.3 for an early metal's d and 0.7 for a metal's p."}, "notes": ["Our DFT code projects the states on free atoms' orbitals, made orthogonal by Löwdin's method, and our own script averages over energy, so counts and shares are approximate.", "A shell's centre is the mean energy of the middle 80% of its filled states, over all its element's atoms, and its marks are the means around their 10% and 90% points. Its count includes its share of the bonds, so a formally empty shell has one too.", "Energies are from the Fermi level, and states are counted down to −17 eV. A shell may have gaps between its marks, so its centre is a mean and needn't be a level. Weight in a distant band can pull a mark far out, and the centre too.", "Densities of states are of both spins, and are converged to about 5%, except beside narrow peaks and in dips. Those at the Fermi level are averaged over about 0.1 eV, so beside a steep edge they take in its tail.", "The rest of the states lies in shells that aren't named, such as most elements' outer s, or in no orbital, as between the atoms.", "These states are calculated without spin–orbit coupling, which would split Se 4p, Sn 5p and Te 5p."], "caution": "The crystal's structure or ground state is in some doubt; see the notes after the results.", "structure": {"cell": {"a": 7.583, "b": 13.255, "c": 7.619, "beta": 109.68}, "sites": [["Sn", "4c", 0.25, 0.25, 0], ["Sn", "8f", 0.2346, 0.079, 0.5027], ["Te", "4e", 0, 0.2575, 0.25], ["Te", "4e", 0, 0.582, 0.25], ["Se", "4e", 0, 0.9101, 0.25]], "relaxed_in": "r²SCAN+rVV10", "starting_structure": "a calculated one from the Alexandria database"}, "values": {"filled_shells": {"Sn 5s": {"electrons_per_atom": 1.9, "centre_eV": -6.64, "lower_mark_eV": -9.5, "upper_mark_eV": -1.4}, "Sn 5p": {"electrons_per_atom": 1.9, "centre_eV": null, "lower_mark_eV": null, "upper_mark_eV": -1.6}, "Te 5s": {"electrons_per_atom": 1.8, "centre_eV": -11.89, "lower_mark_eV": -12.6, "upper_mark_eV": -7.8}, "Te 5p": {"electrons_per_atom": 4.3, "centre_eV": -3.4, "lower_mark_eV": -7.1, "upper_mark_eV": -1.3}, "Se 4p": {"electrons_per_atom": 4.5, "centre_eV": -3.55, "lower_mark_eV": -6.7, "upper_mark_eV": -1.6}}, "states_at_the_fermi_level_per_eV_per_atom": 0.006, "mean_states_per_eV_per_atom_in_ranges_from_the_fermi_level": {"−1.5 to 0 eV": 0.32, "−0.3 to 0 eV": 0.006, "0 to 0.3 eV": 0.064, "0 to 1.5 eV": 0.49}, "shares_at_the_fermi_level_percent": {"Sn 5p": 69, "Te 5s": 8, "Te 5p": 6, "Sn 5s": 3, "Se 4p": 3, "the rest": 11}, "states_at_the_fermi_level_per_eV_per_atom_of_its_element": {"Sn 5s": 0.0, "Sn 5p": 0.008, "Te 5s": 0.001, "Te 5p": 0.001, "Se 4p": 0.001}}, "ground_state": {"method": "r²SCAN+rVV10", "program": "our DFT code", "energy_above_hull_meV_per_atom": 29, "magnetic_order": "none"}, "notes_on_the_results": {"notes": ["Part of Sn 5p lies far down, among the s bands, which pull its lower mark down to −11.6 eV, and can pull its centre too, which comes out at −4.38 eV, so neither is given as a value.", "Within 1.5 eV of the Fermi level the density of states, per eV and atom and averaged over about 0.1 eV, is highest (0.80) at +0.95 eV. Within 1.5 eV of the Fermi level it is lowest (0.001) at −0.05 eV.", "The remaining notes are on the crystal's structure and ground state.", "Another structure of this formula, one from the Materials Project in space group P-3m1, lies 9 meV per atom below the crystal.", "The ground state's bands, in r²SCAN+rVV10, touch or overlap only slightly, and that functional can close a real gap."]}, "run_times": {"this_property": ["Our DFT code, r²SCAN+rVV10 single point with density of states (12 atoms, 100 k-points, 1,089-point k-mesh for the density of states): 62 s on 16 vCPUs (AMD EPYC)."]}}